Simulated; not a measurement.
{"formula": "NiRh6Ir2", "space_group": "P-1", "property": "orbital make-up of the electronic states", "method": {"name": "r²SCAN, with Löwdin's projections of the states", "program": "our DFT code", "known_error": "In our tests on 61 crystals, our DFT code and VASP agreed within 0.05 eV on a centre and 1 point on a share nine times in ten, but another choice of orbitals often changes a share by 10 to 60% of itself, and typically moves a centre by 0.1 eV, or by 0.3 for an early metal's d and 0.7 for a metal's p."}, "notes": ["Our DFT code projects the states on free atoms' orbitals, made orthogonal by Löwdin's method, and our own script averages over energy, so counts and shares are approximate.", "A shell's centre is the mean energy of the middle 80% of its filled states, over all its element's atoms, and its marks are the means around their 10% and 90% points. Its count includes its share of the bonds, so a formally empty shell has one too.", "Energies are from the Fermi level, and states are counted down to −12 eV. A shell may have gaps between its marks, so its centre is a mean and needn't be a level. Weight in a distant band can pull a mark far out, and the centre too.", "Densities of states are of both spins, and are converged to about 5%, except beside narrow peaks and in dips. Those at the Fermi level are averaged over about 0.1 eV, so beside a steep edge they take in its tail.", "The rest of the states lies in shells that aren't named, such as most elements' outer s, or in no orbital, as between the atoms. Most metals' empty p shells aren't projected on, so their neighbours' counts and shares take in part of that weight.", "These states are calculated without spin–orbit coupling, which would split Ir 5d.", "The remaining notes are on the crystal's structure and ground state.", "r²SCAN can give a metal moments that are too large, or that the real one lacks, and can choose the wrong order."], "caution": "The crystal's structure or ground state is in some doubt; see the notes after the results.", "values": {"filled_shells": {"Ni 3d": {"electrons_per_atom": 8.7, "centre_eV": -2.16, "lower_mark_eV": -4.3, "upper_mark_eV": -0.6}, "Rh 4d": {"electrons_per_atom": 8.2, "centre_eV": -3.21, "lower_mark_eV": -5.8, "upper_mark_eV": -0.7}, "Ir 5d": {"electrons_per_atom": 7.8, "centre_eV": -3.75, "lower_mark_eV": -6.1, "upper_mark_eV": -0.8}}, "states_at_the_fermi_level_per_eV_per_atom": 1.3, "mean_states_per_eV_per_atom_in_ranges_from_the_fermi_level": {"−1.5 to 0 eV": 1.22, "−0.3 to 0 eV": 1.26, "0 to 0.3 eV": 1.37, "0 to 1.5 eV": 1.02}, "shares_at_the_fermi_level_percent": {"Rh 4d": 65, "Ir 5d": 21, "Ni 3d": 10, "the rest": 4}, "states_at_the_fermi_level_per_eV_per_atom_of_its_element": {"Ni 3d": 1.2, "Rh 4d": 1.26, "Ir 5d": 1.21}}, "structure": {"cell": {"a": 4.646, "b": 4.653, "c": 6.709, "alpha": 96.59, "beta": 96.65, "gamma": 119.94}, "sites": [["Ni", "1a", 0, 0, 0], ["Rh", "2i", 0.1117, 0.4395, 0.3296], ["Rh", "2i", 0.2197, 0.2184, 0.6708], ["Rh", "2i", 0.3356, 0.6724, 0.9984], ["Ir", "2i", 0.4374, 0.1069, 0.3301]], "relaxed_in": "r²SCAN", "starting_structure": "a calculated one from the Alexandria database"}, "ground_state": {"method": "r²SCAN", "program": "our DFT code", "energy_above_hull_meV_per_atom": 54, "magnetic_order": "ferromagnetic", "kind_of_order_is_decided_in_this_method": false}, "notes_on_the_results": {"notes": ["Within 1.5 eV of the Fermi level the density of states, per eV and atom and averaged over about 0.1 eV, is highest (1.46) at +0.65 eV. Within 1.5 eV of the Fermi level it is lowest (0.26) at the upper end of that range.", "The remaining notes are on the crystal's structure and ground state.", "The magnetic order is undecided, since the lowest states are too close to rank with confidence."]}, "run_times": {"this_property": ["Our DFT code, r²SCAN single point with density of states (9 atoms, 486 k-points, 2,890-point k-mesh for the density of states, spin-polarised): 2.8 min on 16 vCPUs (AMD EPYC)."]}}